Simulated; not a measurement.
{"formula": "CdCrPa2O8", "space_group": "I-4", "property": "electric field gradients and quadrupole couplings", "method": {"name": "r²SCAN", "program": "dft", "known_error": "In our tests on 74 crystals, none a known magnet or with a U, 83 quadrupole couplings lay typically 10% from the measured ones, but small ones can be far off, and in four salts with nearly degenerate d orbitals Fe's Mössbauer splittings were mostly 1.6 to 3 times too large."}, "notes": ["The gradients are for atoms at rest. Vzz is the tensor's principal value of largest size. A coupling is the size of eQVzz/h, for the isotope's tabulated quadrupole moment Q (Stone, IAEA, INDC(NDS)-0833, 2021). A site's number counts its element's sites in the structure's order.", "Spin–orbit coupling is left out, which can move the gradients at and beside Pa. In our tests it moved some heavy elements' by next to nothing, and Bi's in Bi₂Se₃ by over half.", "The gradients are those of the magnetic state, whose order, uneven filling of the orbitals or slight distortion can give a site a gradient or an asymmetry that the structure's symmetry forbids. Where it makes a site's atoms differ, the largest is given. An NQR line leaves out the hyperfine field of that order, which would split it.", "The remaining notes are on the crystal's structure and ground state.", "Few compounds of Pa have been made, so a missing competing phase is likelier than usual.", "r²SCAN can choose the wrong magnetic order, or give one to a crystal that really has none."], "caution": "Some of these results are doubtful; see the notes after them.", "structure": {"cell": {"a": 5.26, "c": 10.932}, "sites": [["Cd", "2a", 0, 0, 0], ["Cr", "2c", 0, 0.5, 0.25], ["Pa", "2b", 0, 0, 0.5], ["Pa", "2d", 0, 0.5, 0.75], ["O", "8g", 0.1818, 0.2735, 0.337], ["O", "8g", 0.1896, 0.304, 0.5965]], "relaxed_in": "r²SCAN", "starting_structure": "a calculated one from the Alexandria database"}, "values": {"sites": {"Cd": {"Vzz_1e21_V_per_m2": 5.88, "asymmetry": 0.0}, "Cr": {"Vzz_1e21_V_per_m2": 3.94, "asymmetry": 0.0, "isotope": "53Cr", "quadrupole_coupling_size_MHz": 14.3, "highest_NQR_line_MHz": 7.15}, "Pa1": {"Vzz_1e21_V_per_m2": null}, "Pa2": {"Vzz_1e21_V_per_m2": null}, "O1": {"Vzz_1e21_V_per_m2": 5.1, "asymmetry": 0.24, "Vzz_axis": "towards a neighbouring Cr", "isotope": "17O", "quadrupole_coupling_size_MHz": 3.16, "highest_NQR_line_MHz": 0.937}, "O2": {"Vzz_1e21_V_per_m2": 2.69, "asymmetry": 0.53, "Vzz_axis": "towards a neighbouring Cd", "isotope": "17O", "quadrupole_coupling_size_MHz": 1.67, "highest_NQR_line_MHz": 0.477}}}, "ground_state": {"method": "r²SCAN", "program": "dft", "energy_above_hull_meV_per_atom": 75, "magnetic_order": "ferromagnetic", "kind_of_order_is_decided_in_this_method": false}, "notes_on_the_results": {"notes": ["In 10²¹ V/m², Vzz comes out as +11.3 (asymmetry 0.00) at Pa1 and −65.8 (asymmetry 0.00) at Pa2. That isn't given as a value, since the f shell may be partly filled, and this calculation can't be relied on for which of its orbitals are filled.", "By Löwdin's projections, O1's p orbital along the axis of Vzz holds 1.52 electrons, and the two across it 1.67 each on average; O2's p orbital along the axis of Vzz holds 1.62 electrons, and the two across it 1.62 each on average. These counts move charge from anions to cations, so they compare only between sites with like neighbours, and to about 0.03 electron. In our tests an imbalance of under 0.2 electron followed the gradient poorly.", "The remaining notes are on the crystal's structure and ground state.", "The magnetic order is undecided, since the lowest states are too close to rank with confidence.", "The gap depends on the order: in r²SCAN and on the same k-points, another state, with opposed spins and no net moment, has a gap that is 0.08 eV wider.", "Without a U, the gap in r²SCAN of a compound with moments on an open d shell can be several times too narrow."]}, "run_times": {"this_property": ["r²SCAN single point with electric field gradients (12 atoms, 256 k-points, spin-polarised): 1.9 min on 4 vCPUs (Intel Xeon).", "r²SCAN single point (12 atoms, 256 k-points, spin-polarised): 1.9 min on 4 vCPUs (Intel Xeon).", "Together these used 15 vCPU-minutes."]}}